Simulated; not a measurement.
{"formula": "KCaHfSbO6", "space_group": "F-43m", "property": "Mössbauer parameters", "of": {"nucleus": "121Sb"}, "method": {"name": "r²SCAN", "program": "dft", "known_error": "In our tests its isomer shifts missed 16 measured ones by 0.5 mm/s on average, and its quadrupole couplings missed 83 measured ones of various elements, three of them Sb's, by 10% in the median."}, "notes": ["The parameters are for atoms at rest. Velocities are for the γ ray of 37.13 keV.", "The isomer shift is against InSb, from the density at the nucleus by a straight line that is fitted to the measured shifts of 16 sites. In our tests that line put InSb itself at +0.47 mm/s, and not at zero. How well it ranks similar crystals hasn't been tested.", "The values leave out spin–orbit coupling.", "The remaining notes are on the crystal's structure and ground state.", "The gap in r²SCAN is typically 20 to 30% too narrow, by our tests."], "values": {"sites": {"Sb": {"isomer_shift_mm_per_s": 9.2, "quadrupole_coupling_mm_per_s": 0}}}, "structure": {"cell": {"a": 8.041}, "sites": [["K", "4a", 0, 0, 0], ["Ca", "4b", 0.5, 0.5, 0.5], ["Hf", "4c", 0.25, 0.25, 0.25], ["Sb", "4d", 0.75, 0.75, 0.75], ["O", "24g", 0.5055, 0.25, 0.25]], "relaxed_in": "r²SCAN", "starting_structure": "a calculated one from the Alexandria database"}, "ground_state": {"method": "r²SCAN", "program": "dft", "energy_above_hull_meV_per_atom": 37, "magnetic_order": "none"}, "notes_on_the_results": {"notes": ["By Löwdin's projections, Sb's valence shell holds 0.93 s and 1.82 p electrons. These counts move charge from anions to cations, so they compare only between sites with like neighbours, and to about 0.03 electron. In a few test crystals an s electron was worth about −19 mm/s of shift, and a p electron +1."]}, "run_times": {"this_property": ["r²SCAN single point with electric field gradients (10 atoms, 7×7×7 k-mesh): 4 s on 4 vCPUs (AMD EPYC).", "r²SCAN single point (10 atoms, 7×7×7 k-mesh): 4 s on 4 vCPUs (AMD EPYC).", "Together these used 32 vCPU-seconds."]}}